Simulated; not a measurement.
{"formula": "Mn3OF5", "space_group": "P1", "property": "Bader charges", "method": {"name": "r²SCAN+U (U = 1.7 eV on Mn), with Bader's analysis of the density", "program": "our DFT code", "known_error": "In our tests on over 100 crystals, our DFT code's and VASP's mean charges of an element differed by 0.01 e in the median, and by about 0.3 e at most, in perchlorates, where our DFT code's match a calculation with all the electrons."}, "notes": ["Sites are numbered by element in the order of the structure's list, and are given only where an element's atoms differ by 0.05 e or more.", "A Bader charge is not an oxidation state: in a salt it's usually smaller, and in an alloy it also counts how the atoms share the space.", "Our own script averages the atoms' charges, and gives any maximum of the density on a bond between two like atoms of a non-metal or metalloid to those atoms.", "The remaining notes are on the crystal's structure and ground state.", "In our tests on five chlorides and bromides, the gap in r²SCAN with a U was up to 1.5 eV too narrow. We have tested no fluoride, whose gap may be several eV too narrow.", "r²SCAN+U can choose the wrong magnetic order, or give one to a crystal that really has none."], "caution": "The crystal's structure or ground state is in some doubt; see the notes after the results.", "structure": {"cell": {"a": 5.748, "b": 5.791, "c": 7.436, "alpha": 73.98, "beta": 74.02, "gamma": 72.06}, "sites": [["Mn", "1a", 0, 0, 0], ["Mn", "1a", 0.0036, 0.9844, 0.4759], ["Mn", "1a", 0.2966, 0.3056, 0.1489], ["Mn", "1a", 0.3237, 0.311, 0.6683], ["Mn", "1a", 0.6621, 0.6473, 0.8211], ["Mn", "1a", 0.6811, 0.6012, 0.3115], ["O", "1a", 0.22, 0.2327, 0.953], ["O", "1a", 0.975, 0.2965, 0.3162], ["F", "1a", 0.0357, 0.6481, 0.6393], ["F", "1a", 0.0806, 0.0896, 0.6806], ["F", "1a", 0.3006, 0.6809, 0.9925], ["F", "1a", 0.3724, 0.9094, 0.3236], ["F", "1a", 0.4079, 0.3904, 0.3519], ["F", "1a", 0.5809, 0.5278, 0.6117], ["F", "1a", 0.6341, 0.008, 0.6438], ["F", "1a", 0.6572, 0.282, 0.0066], ["F", "1a", 0.7813, 0.7455, 0.021], ["F", "1a", 0.8992, 0.8517, 0.3]], "relaxed_in": "r²SCAN+U (U = 1.7 eV on Mn)", "starting_structure": "a calculated one from the Materials Project"}, "values": {"mean_charges_e": {"Mn": 1.75, "O": -1.19, "F": -0.81}, "charges_of_unlike_sites_e": {"Mn1": 1.64, "Mn2": 1.92, "Mn3": 1.88, "Mn4": 1.67, "Mn5": 1.67, "Mn6": 1.71, "O1": -1.23, "O2": -1.15}, "mean_basin_volumes_Å3": {"Mn": 9.4, "O": 14.3, "F": 13.6}}, "ground_state": {"method": "r²SCAN+U", "program": "our DFT code", "energy_above_hull_meV_per_atom": 36, "magnetic_order": "antiferromagnetic"}, "notes_on_the_results": {"notes": ["The remaining notes are on the crystal's structure and ground state.", "Another structure of this formula, one from the Materials Project in space group C2/m, lies 15 meV per atom below the crystal."]}, "run_times": {"this_property": ["Our DFT code, r²SCAN+U single point with Bader charges (36 atoms, 105 k-points, spin-polarised): 3.0 min on 16 vCPUs (AMD EPYC)."]}}